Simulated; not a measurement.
{"title": "A matched pair for the selective deposition of Mo: Mo(CO)₆, with SiMe₂(NMe₂)₂ as the inhibitor, on Mo(110) and on SiO₂", "precursor": "Mo(CO)₆ [hexacarbonylmolybdenum]", "inhibitor": "SiMe₂(NMe₂)₂ [bis(dimethylamino)dimethylsilane]", "co-reactant": "H₂ [hydrogen]", "series": ["Selective deposition: each precursor, after SiMe₂(NMe₂)₂ [bis(dimethylamino)dimethylsilane], on two surfaces. The first is bare Mo(110), and the second is amorphous SiO₂ with 4.1 OH per nm²", "Selective deposition: Mo(CO)₆ [hexacarbonylmolybdenum], after each inhibitor, on two surfaces. The first is bare Mo(110), and the second is amorphous SiO₂ with 4.1 OH per nm²"], "method": "Plane-wave PAW DFT, on periodic slabs. Learned potentials quenched any glass and proposed the poses and paths, and r²SCAN+rVV10 refined the lowest, so it gives the structures, bond lengths and charges. The other functionals' energies are single points on those structures, with hybrids only where the slab has a gap. A lower pose or path may exist, and only a few sorts of first reaction were searched. On a layer those were up to three sorts at what is left of the surface, and one attack on the inhibitor.", "known_errors": "Such calculations failed our test of whether they predict a measured selectivity. A kinetic rule, which we fixed beforehand, turned their energies into a call of growth on one surface, on the other, or with no selectivity. It was right for 22 of 50 published cases (44%), where always saying “no selectivity” is right for 25. Of the 25 selective cases it got 6 and had 3 backwards, and it called 9 of the other 25 selective. Where all the functionals agreed it was right for 19 of 38. On 24 further cases it got 11, as does that same guess. This tests the slabs, the energies and that rule together, and says nothing of any one energy's accuracy. The simpler comparisons of rates that are given here weren't tested themselves, and neither they nor the methods' agreement should be read as a forecast of whether or where a film grows. Each surface is one small, ideal patch, which is taken to stay as it is. A rate is that of the most reactive site that was found, however scarce, so a face with few such sites can seem as reactive as one with many. Steps, grain boundaries, dirt, later reactions, the precursor's decomposition in the gas and the growth of nuclei are left out, so a ratio of first steps' rates isn't a film's selectivity. This method's transition states missed our check against measurements: r²SCAN+rVV10 put 18 of 19, mostly of small molecules on silicon and metals, lower against the gas than experiments do, and was off by 0.38 eV on average (76% of their mean size, or 3.7 decades in a rate at 250 °C), and rev-vdW-DF2 by 0.30 eV (59%). A second check judged r²SCAN+rVV10's mean errors by pass marks that we fixed beforehand. Its measurements are mostly of small molecules, and its desorptions mostly of weakly bound ones, near 200 K. The 55 free-energy barriers to desorption from metals were 22% off, mostly too high, which passes, but is no better than guessing one value for all (rev-vdW-DF2 was 30% off, mostly too low, and misses). Without Au and Ag r²SCAN+rVV10's error is 32%, which would miss. The 31 on bare oxides and graphite were 18% off, which passes (rev-vdW-DF2 was 29% off, and misses). The 20 prefactors of desorption were 1.5 decades off, mostly too high, which only just passes, but is no better than guessing one value for all. The 16 free-energy barriers to a first reaction on metals were 26% off, mostly too low, which misses (rev-vdW-DF2 was 26% off, mostly too low, and misses). The 14 free-energy barriers to a layer's decomposition on metals were 51% off, mostly too high, which misses, and is no better than guessing one value for all (rev-vdW-DF2 was 50% off, and misses). The worst was four times too high, in a perfect layer that left its fragments no free site, and 3 more layers gave no value. The 10 chances that a precursor reacts at a collision were 4.2 decades off, too high in 8, which misses, and is no better than guessing one value for all (rev-vdW-DF2 was 4.0 decades off, too high in 8, and misses). About half of those references are our estimates from the dose that saturates a face, whereas the calculation is for its best site. The 12 chances that H₂ or CH₄ reacts at a collision with a metal were 1.6 decades off, too high in 12, which passes (rev-vdW-DF2 was 1.0 decades off, too high in 10, and passes). The 43 full layers' densities were 27% off, which misses. On metals the outcome was right for 42 of 43 molecules that react on heating, and 18 of 27 that leave whole, which misses. Another 5 of its slowest cases hadn't ended. No rate was checked for a precursor of Mo, Ru or Hf, on a native oxide, or for any precursor on a layer. The SiO₂ slab isn't in its lowest form. The values here count from the slab as it was prepared, unless they say otherwise.", "definitions": "Energies are electronic ones, in eV, with no zero-point term. A binding energy, a top and a reaction energy count from the surface and the molecule apart, and are negative where they lie lower. A reaction's top is its highest saddle, or what stands in for one, and its products may lie higher still. Its barrier is that top above the whole molecule's bound state, as it's given. No barrier was searched between that state and the gas or a path's start, so the desorption barrier is taken as the binding's size. A reaction's values are those of the site where its path was followed, and its product may lie lower at another. A table of the fastest reaction's rates takes each method's own fastest at each temperature. But on a layer each reaction's way in from the gas was followed too, and gives the top where it's the harder step. A layer's loss counts from the intact layer, with any co-reactant apart. It's that of one of the better-held molecules, so a weaker one may go sooner, and the last ones later. A method that has no value for it is given r²SCAN+rVV10's in the fates. Those and the uptakes are a freshly dosed layer's, before any co-reactant. A star marks what is bound to the surface, and ·H a molecule or ligand that has taken up a hydrogen.", "rates": {"about": "Rates are by transition-state theory, from each named method's energies on r²SCAN+rVV10's structures, with a value for each temperature. The spread is the range of the methods' logarithms. rev-vdW-DF2 and optB88-vdW are close kin, so their agreement shows little. Gases are ideal, with their translation, rigid rotation, symmetry number and spin. Calculated vibrations are r²SCAN+rVV10's harmonic ones, of the whole molecule and of the surface's light atoms that it engages. A small imaginary one counts as real, and any under 50 cm⁻¹ is raised to that. Vibrations from the clean face are r²SCAN+rVV10's harmonic ones for the same sort of state without the inhibitor, so they leave out any entropy that crowding takes. Estimated vibrations come from a rule of ours, which turns a gas's rigid motions into soft vibrations and is fitted to calculated ones, so their prefactors are only typical ones. On 919 calculated states, most of them outside that fit, it misses the free energy's thermal part by 12% on average (about 13-fold in a rate at 280 °C), and by far more with bulky ligands, so it's shifted to match a like calculated state where there is one. For a bulky precursor that is bonded or reacting on an insulator's layer, that shift instead comes from fits of ours to how tightly its structure is held, made on about 4,000 calculated states. With each face left out in turn, they miss those states' thermal part by 5% on average (about threefold in a rate at 250 °C). They're less sure in the most crowded states, and at a top that is no saddle. On a conductor's layer the same fits are used, and are less sure, since they were made on insulators. They're corrected there by half of their mean miss on the clean face, for that precursor or else for others. Every site is taken to cover 0.2 nm², to match the calculated one, to ignore its neighbours and to trap each molecule that strikes it while it's empty. Desorption follows from that by detailed balance. “At once” marks a constant over kT/h, about 10¹³ s⁻¹, where this theory fails and no spread is given. A reaction's rate is how fast an unreacted site is converted for good, if that were its only reaction. A product can fall back until its by-product leaves, or until a further step uses it up, which is assumed to take a second. Only the time that a site spends unreacted is counted, so a rate can exceed that step's. A layer's group that leaves as a molecule counts as lost only once it's in the gas. An H atom that splits off an arriving molecule on a metal is assumed not to return. The rate includes the wait for a molecule, so it can't exceed the collisions, and methods that all reach that limit may still differ on the barrier. Tunnelling, other conformers and a weakly bound molecule's free gliding are left out, so the spread isn't the whole error. These are single steps on an ideal face, and not rates of growth.", "celsius": [150, 250, 350], "pressures_Pa": {"precursor": 10, "inhibitor": 100, "co-reactant": 100}}, "surfaces": {"Mo(110)": {"is": "bare Mo(110)", "work_function_eV": {"r²SCAN+rVV10": 4.74}}, "SiO₂": {"is": "amorphous SiO₂ with 4.1 OH per nm²", "note": "This is one patch of 1.5 nm² of one glass, whose sites differ from each other and from other patches'. It has strained small rings, and hollows about 5 Å deep.", "slab's_band_edges_from_the_vacuum_eV": {"r²SCAN+rVV10": {"highest_filled": -8.15, "lowest_empty": -1.93}, "HSE06-D3(BJ)": {"highest_filled": -9.09, "lowest_empty": -1.75}}}}, "precursor_on_the_clean_surfaces": {"Mo(110)": {"cell": "1.12 nm², 64 atoms before the gas, 3×3 k-points and 540 eV", "doubts": ["Some of these results are doubtful; see the notes after them."], "whole_molecule": {"held_by": "9 bonds between its C and the face's Mo, 4 bonds between its Mo and the face's Mo and 5 bonds between its O and the face's Mo", "shortest_distances_Å": {"its C to the face's Mo": 2.02, "its Mo to the face's Mo": 2.69, "its O to the face's Mo": 2.12}, "its_most_stretched_bond": "Mo–C, by 22%", "bader_charge_of_the_bound_molecule_e": -3.18, "binding_energy_eV": {"r²SCAN+rVV10": -5.35, "rev-vdW-DF2": -4.77, "optB88-vdW": -4.51, "spread": "0.84 eV (16%)"}, "vibrations": "calculated", "desorption": {"log10_prefactor_per_second_at_250_C": 20.0, "log10_rate_constant_per_second": {"r²SCAN+rVV10": [-44.3, -32.0, -23.7], "rev-vdW-DF2": [-37.4, -26.4, -19.0], "optB88-vdW": [-34.3, -23.9, -16.9], "spread": [10.0, 8.1, 6.8]}}}, "fastest_reaction_by_r²SCAN+rVV10_at_250_C": {"equation": "Mo(CO)₆ → Mo(CO)₅* + CO*", "doubts": ["Some of these results are doubtful; see the notes after them."], "sort": "scission of its Mo–CO bond", "lengths_at_its_top_Å": {"Mo–C, parting": 2.7}, "bader_charge_of_the_gas's_atoms_at_its_end_e": -3.06, "reaction_energy_eV": {"r²SCAN+rVV10": -5.92, "rev-vdW-DF2": -5.3, "optB88-vdW": -5.03, "spread": "0.89 eV (15%)"}, "vibrations": "calculated", "log10_prefactor_per_second_at_250_C": 12.5, "notes_on_the_results": {"doubts": ["One of its bonds parts where no saddle was located, so its saddle is that of another stage.", "Its reaction energy is that of a lower form of the product, to which no way was calculated."]}}, "notes_on_the_results": {"doubts": ["The bound molecule has a bond far longer than in the gas (Mo–C, by 22%), so it's only loosely called whole."]}}, "SiO₂": {"cell": "1.45 nm², 101 atoms before the gas, 1×1 k-points and 540 eV", "whole_molecule": {"held_by": "2 hydrogen bonds between its O and the face's H", "shortest_distances_Å": {"its O to the face's H": 1.9}, "bader_charge_of_the_bound_molecule_e": 0.0, "binding_energy_eV": {"r²SCAN+rVV10": -0.76, "rev-vdW-DF2": -0.64, "optB88-vdW": -0.95, "HSE06-D3(BJ)": -0.89, "ωB97M-V": -0.78, "spread": "0.31 eV (41%)"}, "vibrations": "calculated", "desorption": {"log10_prefactor_per_second_at_250_C": 17.6, "log10_rate_constant_per_second": {"r²SCAN+rVV10": [9.9, 11.4, 12.3], "rev-vdW-DF2": [11.3, 12.5, "at once"], "optB88-vdW": [7.5, 9.5, 10.8], "HSE06-D3(BJ)": [8.3, 10.1, 11.3], "ωB97M-V": [9.6, 11.1, 12.2], "spread": [3.8, 3.0, null]}}}, "fastest_reaction_by_r²SCAN+rVV10_at_250_C": {"equation": "Mo(CO)₆ → Mo(CO)₅* + CO", "sort": "loss of its CO to the gas", "lengths_at_its_top_Å": {"Mo–C, parting": 3.02, "Mo–O, forming": 2.88}, "reaction_energy_with_the_by_product_in_the_gas_eV": {"r²SCAN+rVV10": 0.25, "rev-vdW-DF2": 0.41, "optB88-vdW": 0.06, "HSE06-D3(BJ)": 0.16, "ωB97M-V": 0.05, "spread": "0.36 eV (144%)"}, "desorption_barrier_of_the_by_product_eV": {"r²SCAN+rVV10": 0.11, "rev-vdW-DF2": 0.09, "optB88-vdW": 0.14, "HSE06-D3(BJ)": 0.12, "ωB97M-V": 0.11, "spread": "0.05 eV (45%)"}, "vibrations": "calculated", "log10_prefactor_per_second_at_250_C": 13.3}}}, "inhibitor_on_the_clean_surfaces": {"Mo(110)": {"cell": "1.12 nm², 64 atoms before the gas, 3×3 k-points and 510 eV", "doubts": ["Some of these results are doubtful; see the notes after them."], "whole_molecule": {"held_by": "2 bonds between its N and the face's Mo, 2 bonds between its Si and the face's Mo and 2 bonds between its C and the face's Mo", "shortest_distances_Å": {"its N to the face's Mo": 2.25, "its Si to the face's Mo": 2.76, "its C to the face's Mo": 2.63}, "its_most_stretched_bond": "Si–N, by 16%", "bader_charge_of_the_bound_molecule_e": -0.75, "binding_energy_eV": {"r²SCAN+rVV10": -1.84, "rev-vdW-DF2": -1.55, "optB88-vdW": -1.46, "spread": "0.38 eV (21%)"}, "vibrations": "calculated", "desorption": {"log10_prefactor_per_second_at_250_C": 21.4, "log10_rate_constant_per_second": {"r²SCAN+rVV10": [-0.8, 3.5, 6.3], "rev-vdW-DF2": [2.6, 6.2, 8.7], "optB88-vdW": [3.7, 7.1, 9.4], "spread": [4.5, 3.6, 3.1]}}}, "fastest_reaction_by_r²SCAN+rVV10_at_250_C": {"equation": "SiMe₂(NMe₂)₂ → C₆H₁₇N₂Si* + H*, by C–H scission", "doubts": ["Some of these results are doubtful; see the notes after them."], "sort": "scission of one of its C–H bonds", "lengths_at_its_top_Å": {"C–H, parting": 1.44}, "bader_charge_of_the_gas's_atoms_at_its_end_e": -1.15, "reaction_energy_eV": {"r²SCAN+rVV10": -2.79, "rev-vdW-DF2": -2.43, "optB88-vdW": -2.37, "spread": "0.42 eV (15%)"}, "vibrations": "calculated and estimated", "log10_prefactor_per_second_at_250_C": 13.2, "notes_on_the_results": {"doubts": ["Its reaction energy is that of a lower form of the product, to which no way was calculated."]}}, "other_reactions": [{"equation": "SiMe₂(NMe₂)₂ → SiMe₂(NMe₂)* + NMe₂*", "doubts": ["Some of these results are doubtful; see the notes after them."], "r²SCAN+rVV10": {"reaction_energy_eV": -2.49}, "notes_on_the_results": {"doubts": ["On its path the molecule comes near its periodic image, so the values include that contact."]}}], "notes_on_the_results": {"doubts": ["The bound molecule comes within 3.0 Å of its periodic image, so its energy includes that contact."]}}, "SiO₂": {"cell": "1.45 nm², 101 atoms before the gas, 1×1 k-points and 540 eV", "whole_molecule": {"held_by": "2 hydrogen bonds between its N and the face's H", "shortest_distances_Å": {"its N to the face's H": 1.6}, "bader_charge_of_the_bound_molecule_e": 0.17, "binding_energy_eV": {"r²SCAN+rVV10": -1.3, "rev-vdW-DF2": -1.23, "optB88-vdW": -1.45, "HSE06-D3(BJ)": -1.28, "ωB97M-V": -1.21, "spread": "0.24 eV (18%)"}, "vibrations": "calculated", "desorption": {"log10_prefactor_per_second_at_250_C": 20.2, "log10_rate_constant_per_second": {"r²SCAN+rVV10": [5.7, 8.5, 10.3], "rev-vdW-DF2": [6.5, 9.1, 10.9], "optB88-vdW": [3.9, 7.0, 9.1], "HSE06-D3(BJ)": [5.9, 8.6, 10.4], "ωB97M-V": [6.7, 9.3, 11.0], "spread": [2.8, 2.3, 1.9]}}}, "fastest_reaction_by_r²SCAN+rVV10_at_250_C": {"equation": "O–H* + SiMe₂(NMe₂)₂ → O–SiMe₂(NMe₂)* + HNMe₂", "sort": "exchange of its NMe₂ with the face's O–H", "lengths_at_its_top_Å": {"O–H, parting": 1.95, "H–N, forming": 1.02, "Si–O, forming": 2.2}, "desorption_barrier_of_the_by_product_eV": {"r²SCAN+rVV10": 0.41, "rev-vdW-DF2": 0.37, "optB88-vdW": 0.54, "HSE06-D3(BJ)": 0.41, "ωB97M-V": 0.45, "spread": "0.17 eV (41%)"}, "vibrations": "calculated", "log10_prefactor_per_second_at_250_C": 11.3}}}, "inhibitor_layers": {"Mo(110)": {"form": "a layer of SiC₆H₁₇N₂ from SiMe₂(NMe₂)₂, held by C–Mo and N–Mo bonds (SiMe₂(NMe₂)₂ → SiC₆H₁₇N₂* + ½ H₂)", "doubts": ["Some of these results are doubtful; see the notes after them."], "molecules_in_the_cell": 3, "molecules_per_nm2": 2.0, "height_Å": 5.6, "bonds_to_the_face": {"C–Mo": {"for_each_molecule": 2.3, "mean_Å": 2.39}, "N–Mo": {"for_each_molecule": 1.7, "mean_Å": 2.5}}, "share_of_the_face_hidden_from_above": 0.94, "widest_opening_from_above_Å": 1.3, "widest_opening_with_one_missing_Å": 5.2, "energy_of_adding_the_first_eV": {"r²SCAN+rVV10": -2.08, "rev-vdW-DF2": -1.85, "optB88-vdW": -1.8, "spread": "0.28 eV (13%)"}, "loss_by_heat": {"equation": "C₆H₁₇N₂Si* → CH₂* + C₅H₁₅N₂Si*", "doubts": ["Only the scission of one of each molecule's Si–C bonds was searched. Its other bonds may part far sooner.", "Some of these results are doubtful; see the notes after them."], "reaction_energy_eV": {"r²SCAN+rVV10": -0.36, "rev-vdW-DF2": -0.3, "optB88-vdW": -0.18, "spread": "0.18 eV (50%)"}, "vibrations": "calculated and estimated", "log10_rate_of_crossing_its_top_per_molecule_per_second": {"r²SCAN+rVV10": [10.2, 10.7, 11.1], "rev-vdW-DF2": [10.7, 11.1, 11.4], "optB88-vdW": [9.7, 10.3, 10.7], "spread": [1.0, 0.8, 0.7]}, "notes_on_the_results": {"doubts": ["By r²SCAN+rVV10 at 250 °C its product mostly falls back, so its rate of crossing is an upper limit on its decomposing by this path.", "In C₆H₁₇N₂Si* → CH₂* + C₅H₁₅N₂Si* nothing was followed to the gas. Its products lie where the path ended, which may be far above their lowest places. So the molecule may decompose nearly as fast as it crosses that top."]}}, "notes_on_the_results": {"doubts": ["The program warned of the cell with 4 molecules (density in vacuum)."]}}, "SiO₂": {"form": "a layer of SiC₄H₁₂N from SiMe₂(NMe₂)₂, held by Si–O bonds, in place of some of the face's H (SiMe₂(NMe₂)₂ + H* → SiC₄H₁₂N* + C₂H₇N)", "molecules_in_the_cell": 3, "molecules_per_nm2": 2.1, "height_Å": 3.8, "bonds_to_the_face": {"Si–O": {"for_each_molecule": 1.0, "mean_Å": 1.68}}, "share_of_the_face_hidden_from_above": 0.74, "widest_opening_from_above_Å": 4.0, "widest_opening_with_one_missing_Å": 6.1, "face's_protons_left_in_the_cell": {"O–H": 3}, "energy_of_adding_the_first_eV": {"r²SCAN+rVV10": -1.47, "rev-vdW-DF2": -1.4, "optB88-vdW": -1.56, "HSE06-D3(BJ)": -1.49, "ωB97M-V": -1.41, "spread": "0.16 eV (11%)"}, "loss_by_heat": {"equation": "C₄H₁₂NOSi* + H* → C₄H₁₃NOSi", "doubts": ["Some of these results are doubtful; see the notes after them."], "reaction_energy_with_the_by_product_in_the_gas_eV": {"r²SCAN+rVV10": 2.52, "rev-vdW-DF2": 2.26, "optB88-vdW": 2.59, "HSE06-D3(BJ)": 2.54, "ωB97M-V": 2.56, "spread": "0.33 eV (13%)"}, "vibrations": "calculated", "log10_rate_per_molecule_per_second": {"r²SCAN+rVV10": [-11.2, -6.6, -3.4], "rev-vdW-DF2": [-9.2, -4.9, -2.0], "optB88-vdW": [-10.5, -5.7, -2.6], "HSE06-D3(BJ)": [-10.9, -6.3, -3.2], "ωB97M-V": [-10.9, -6.3, -3.2], "spread": [2.0, 1.7, 1.4]}, "notes_on_the_results": {"doubts": ["Another proposed path, which might be lower, came to nothing in DFT.", "A path with a saddle 0.22 eV lower was passed over, for its poorer product or its other stages.", "The layer is crowded, in that its weakest molecule gains 0.5 eV less than a lone one in r²SCAN+rVV10. Any one molecule's loss can relieve that, so a fast loss may only thin the layer."]}}, "loss_by_H₂": {"equation": "C₄H₁₂NSi* + H₂ → C₄H₁₃NSi + H*", "doubts": ["Some of these results are doubtful; see the notes after them."], "reaction_energy_with_the_by_product_in_the_gas_eV": {"r²SCAN+rVV10": 1.38, "rev-vdW-DF2": 1.21, "optB88-vdW": 1.52, "HSE06-D3(BJ)": 1.34, "ωB97M-V": 1.49, "spread": "0.31 eV (22%)"}, "vibrations": "calculated", "log10_rate_per_molecule_per_second": {"r²SCAN+rVV10": [-27.7, -21.8, -17.7], "rev-vdW-DF2": [-26.4, -20.7, -16.8], "optB88-vdW": [-27.9, -21.9, -17.8], "HSE06-D3(BJ)": [-27.3, -21.4, -17.4], "ωB97M-V": [-30.0, -23.6, -19.2], "spread": [3.6, 2.9, 2.4]}, "notes_on_the_results": {"doubts": ["The layer is crowded, in that its weakest molecule gains 0.5 eV less than a lone one in r²SCAN+rVV10. Any one molecule's loss can relieve that, so a fast loss may only thin the layer."]}}}}, "precursor_on_a_full_layer": {"Mo(110)": {"note": "These take the layer as given, though r²SCAN+rVV10 doesn't show it to stay at 150 or 250 or 350 °C.", "cell": "1.54 nm², with 166 atoms in the slab and its layer, 2×2 k-points and a cutoff of 540 eV", "whole_molecule": {"held_by": "no bond or hydrogen bond, going by distances", "shortest_distances_Å": {"its O to an inhibitor's H": 2.56}, "height_of_its_Mo_above_the_undisturbed_layer's_highest_heavy_atom_Å": 2.1, "bader_charge_of_the_bound_molecule_e": -0.2, "binding_energy_eV": {"r²SCAN+rVV10": -0.51, "rev-vdW-DF2": -0.44, "optB88-vdW": -0.66, "spread": "0.22 eV (43%)"}, "vibrations": "estimated", "desorption": {"log10_prefactor_per_second_at_250_C": 16.4, "log10_rate_constant_per_second": {"r²SCAN+rVV10": [11.6, 12.6, "at once"], "rev-vdW-DF2": [12.5, "at once", "at once"], "optB88-vdW": [9.9, 11.1, 12.0], "spread": [2.6, null, null]}}}, "other_reactions": [{"equation": "[C₆H₁₇N₂Si]* + Mo(CO)₆ → [C₆H₁₇N₂Si]Mo(CO)₅* + CO, where the inhibitor's group is in square brackets", "doubts": ["Some of these results are doubtful; see the notes after them."], "r²SCAN+rVV10": {"reaction_energy_with_the_by_product_in_the_gas_eV": 0.38}, "notes_on_the_results": {"doubts": ["Its saddle wasn't followed down to the reactants and the products.", "Other bonds changed too, or an inhibitor was pushed up, and the energies include that."]}}]}, "SiO₂": {"cell": "1.45 nm², with 152 atoms in the slab and its layer, 1×1 k-points and a cutoff of 540 eV", "whole_molecule": {"held_by": "no bond or hydrogen bond, going by distances", "shortest_distances_Å": {"its O to the face's O": 2.83}, "height_of_its_Mo_above_the_undisturbed_layer's_highest_heavy_atom_Å": 1.3, "bader_charge_of_the_bound_molecule_e": -0.03, "binding_energy_eV": {"r²SCAN+rVV10": -0.55, "rev-vdW-DF2": -0.45, "optB88-vdW": -0.76, "HSE06-D3(BJ)": -0.6, "ωB97M-V": -0.61, "spread": "0.31 eV (56%)"}, "vibrations": "estimated", "desorption": {"log10_prefactor_per_second_at_250_C": 16.4, "log10_rate_constant_per_second": {"r²SCAN+rVV10": [11.2, 12.2, 12.9], "rev-vdW-DF2": [12.3, "at once", "at once"], "optB88-vdW": [8.7, 10.2, 11.2], "HSE06-D3(BJ)": [10.6, 11.8, 12.5], "ωB97M-V": [10.5, 11.7, 12.4], "spread": [3.6, null, null]}}}, "fastest_reaction_by_r²SCAN+rVV10_at_250_C": {"equation": "Mo(CO)₆ → Mo(CO)₅* + CO", "sort": "loss of its CO to the gas", "lengths_at_its_top_Å": {"Mo–C, parting": 3.04, "Mo–O, forming": 2.98}, "reaction_energy_with_the_by_product_in_the_gas_eV": {"r²SCAN+rVV10": 0.92, "rev-vdW-DF2": 1.08, "optB88-vdW": 0.78, "HSE06-D3(BJ)": 0.94, "ωB97M-V": 0.65, "spread": "0.43 eV (47%)"}, "desorption_barrier_of_the_by_product_eV": {"r²SCAN+rVV10": 0.16, "rev-vdW-DF2": 0.1, "optB88-vdW": 0.18, "HSE06-D3(BJ)": 0.11, "ωB97M-V": 0.12, "spread": "0.08 eV (50%)"}, "vibrations": "calculated and estimated", "log10_prefactor_per_second_at_250_C": 12.5}, "other_reactions": [{"equation": "[C₄H₁₂NSi]* + Mo(CO)₆ → [C₄H₁₂NSi]Mo(CO)₅* + CO, where the inhibitor's group is in square brackets", "doubts": ["Its by-product was started where a simple model of dispersion holds it well, so it may bind more strongly elsewhere on the surface."], "r²SCAN+rVV10": {"reaction_energy_with_the_by_product_in_the_gas_eV": 0.32}}]}}, "precursor_on_a_layer_with_one_molecule_missing": {"Mo(110)": "Its search failed, or found no lasting reaction though the full layer's did, so no value is given.", "SiO₂": {"cell": "1.45 nm², with 135 atoms in the slab and its layer, 1×1 k-points and a cutoff of 540 eV", "whole_molecule": {"held_by": "no bond or hydrogen bond, going by distances", "shortest_distances_Å": {"its O to the face's Si": 3.22}, "height_of_its_Mo_above_the_undisturbed_layer's_highest_heavy_atom_Å": -0.1, "bader_charge_of_the_bound_molecule_e": -0.02, "binding_energy_eV": {"r²SCAN+rVV10": -0.59, "rev-vdW-DF2": -0.5, "optB88-vdW": -0.81, "HSE06-D3(BJ)": -0.69, "ωB97M-V": -0.65, "spread": "0.31 eV (53%)"}, "vibrations": "estimated", "desorption": {"log10_prefactor_per_second_at_250_C": 16.4, "log10_rate_constant_per_second": {"r²SCAN+rVV10": [10.7, 11.8, 12.5], "rev-vdW-DF2": [11.8, 12.7, "at once"], "optB88-vdW": [8.1, 9.7, 10.8], "HSE06-D3(BJ)": [9.6, 10.9, 11.8], "ωB97M-V": [10.0, 11.2, 12.0], "spread": [3.7, 3.0, null]}}}, "fastest_reaction_by_r²SCAN+rVV10_at_250_C": {"equation": "Mo(CO)₆ → Mo(CO)₅* + CO", "sort": "loss of its CO to the gas", "lengths_at_its_top_Å": {"Mo–C, parting": 3.22, "Mo–O, forming": 3.1}, "reaction_energy_with_the_by_product_in_the_gas_eV": {"r²SCAN+rVV10": 0.86, "rev-vdW-DF2": 1.01, "optB88-vdW": 0.67, "HSE06-D3(BJ)": 0.81, "ωB97M-V": 0.65, "spread": "0.36 eV (42%)"}, "desorption_barrier_of_the_by_product_eV": {"r²SCAN+rVV10": 0.2, "rev-vdW-DF2": 0.17, "optB88-vdW": 0.25, "HSE06-D3(BJ)": 0.2, "ωB97M-V": 0.2, "spread": "0.08 eV (40%)"}, "vibrations": "calculated and from the clean face and estimated", "log10_prefactor_per_second_at_250_C": 12.8, "notes_on_the_results": {"doubts": ["The search met a form of the layer that lies 0.30 eV below the one that it was given, and its energies count from that."]}}, "other_reactions": [{"equation": "[C₄H₁₂NSi]* + Mo(CO)₆ → [C₄H₁₂NSi]Mo(CO)₅* + CO, where the inhibitor's group is in square brackets", "doubts": ["Some of these results are doubtful; see the notes after them."], "r²SCAN+rVV10": {"reaction_energy_with_the_by_product_in_the_gas_eV": 0.52}, "notes_on_the_results": {"doubts": ["Its saddle wasn't followed down to the reactants and the products.", "The search met a form of the layer that lies 0.30 eV below the one that it was given, and its energies count from that."]}}], "notes_on_the_results": {"doubts": ["The search met a form of the layer that lies 0.30 eV below the one that it was given, and its energies count from that."]}}}, "comparison": {"about": "These are calculated steps on ideal slabs, and no forecast of whether or where a film grows, even where the methods agree. A rule that we built on such steps called 22 of 50 published cases of selective deposition rightly (44%), where always saying “no selectivity” gets 25. What follows comes from the same states as the rates above. The precursor's uptake is how often an empty site gains it for at least a second. Where the bound molecule stays that long, every collision is assumed to count, less any that a calculated saddle before that state turns back. Otherwise it's the collisions times the chance of its likeliest reaction that leaves its central atom there. It has a range where a product can fall back or carry that atom off, or where the whole molecule, if it ignored its neighbours, would fill most sites but leaves within a second, as the further step that uses that state up takes a second or no time. Where r²SCAN+rVV10 has a by-product leave within that second, its calculated exit is the further step, and gives no range. By our own criterion the inhibitor stays where a lone molecule takes the layer's form within 100 s at 100 Pa, and then can't return to the gas within a second. A form that loses an H to a metal, or an acidic one to a bare metallic nitride's N or a metal's adsorbed O (whose hop to the metal is assumed), stays instead unless it's over 0.2 eV uphill in free energy, with that H adsorbed or gone as H₂ at 0.1 Pa, and always where we lack the H's energy. The layer is then taken to be complete, unless heat removes one of its molecules, or takes one over the top of a scission on a metal (other than a β hydrogen's), within a second, which may only thin it, and the precursor then has no rate. Nor has it where a form that wouldn't last crosses such a top, or loses one of two fragments other than H, sooner than it returns to the gas. Otherwise, where no form stays the surface is taken to be clean, though a few molecules may still break there, and where only another form does, whose layer wasn't calculated, the precursor has no rate. A layer is full by our own cut-off on what a further molecule gains, and a missing molecule's site is as it was before the inhibitor came. Further bonds, cross-links and reactions of a molecule's leftover ligands are left out, and only a few sorts of loss were searched. A form that has given off a by-product is assumed not to return, though on a hydroxylated oxide it might, by taking a neighbouring OH's proton.", "the_inhibitor's_fate": {"Mo(110)": {"note": "These leave out a possible way of decomposing, which wasn't searched.", "r²SCAN+rVV10": ["thins or decomposes", "thins or decomposes", "thins or decomposes"], "rev-vdW-DF2": ["thins or decomposes", "thins or decomposes", "thins or decomposes"], "optB88-vdW": ["thins or decomposes", "thins or decomposes", "thins or decomposes"]}, "SiO₂": {"r²SCAN+rVV10": ["stays", "stays", "stays"], "rev-vdW-DF2": ["stays", "stays", "stays"], "optB88-vdW": ["stays", "stays", "stays"], "HSE06-D3(BJ)": ["stays", "stays", "stays"], "ωB97M-V": ["stays", "stays", "stays"]}}, "log10_of_the_precursor's_uptake_on_Mo(110)_over_that_on_SiO₂": {"without the inhibitor": {"r²SCAN+rVV10": [9.9, 8.8, 8.1], "rev-vdW-DF2": [11.6, 10.3, 9.3], "optB88-vdW": [7.1, 6.6, 6.2], "spread": [4.5, 3.7, 3.1]}}, "at_250_C": {"the inhibitor": "By r²SCAN+rVV10, on Mo(110) the inhibitor thins or decomposes, and on SiO₂ it stays. On Mo(110) heat breaks up a better-held molecule of the layer in very roughly 10^-11 s (C₆H₁₇N₂Si* → CH₂* + C₅H₁₅N₂Si*, -0.4 eV), though its fragments may rejoin. What that leaves can differ from the calculated gap. On SiO₂ one more molecule would still lower the free energy, by up to 0.5 eV, so a real layer may be denser, and may block better. On SiO₂ each of its molecules keeps a reactive group on its Si, whose further reactions are left out.", "without the inhibitor": "By r²SCAN+rVV10, on Mo(110) the precursor binds by 5.4 eV and stays, and is assumed to be taken up at every collision, which is an upper limit, as any barrier on its way in is left out. On Mo(110) its bound state already has a bond far longer than in the gas, and so is partly reacted. On SiO₂ the precursor is taken up by reacting (Mo(CO)₆ → Mo(CO)₅* + CO), at about 10^-5 s⁻¹. Its calculated uptake is at least tenfold faster on Mo(110) by all 3 methods."}}, "run_times": {"about": "Measured hours of all the calculations that this pair draws on, most of which other records share. A card is a GPU.", "programs": ["dft", "dft", "PET-MAD-S 1.6.0", "simple-dftd3 1.7"], "r²SCAN+rVV10": {"core_hours": 1242.82, "card_hours": 1.32}, "rev-vdW-DF2": {"core_hours": 118.01}, "optB88-vdW": {"core_hours": 113.6}, "HSE06-D3(BJ)": {"core_hours": 12.06, "card_hours": 0.15}, "ωB97M-V": {"core_hours": 31.62, "card_hours": 0.32}, "searches, and other runs": {"core_hours": 512.97, "card_hours": 0.19}}}